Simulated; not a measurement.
{"formula": "LiTl2HgBr5", "space_group": "Cmc2_1", "property": "electric field gradients and quadrupole couplings", "method": {"name": "r²SCAN+rVV10", "program": "dft", "known_error": "These runs use's own PAW data, which differ from the ground state's."}, "notes": ["The gradients are for atoms at rest. Vzz is the tensor's principal value of largest size. A coupling is the size of eQVzz/h, for the isotope's tabulated quadrupole moment Q (Stone, IAEA, INDC(NDS)-0833, 2021). A site's number counts its element's sites in the structure's order.", "Spin–orbit coupling is left out, which can move the gradients at and beside Tl and Hg. In our tests it moved some heavy elements' by next to nothing, and Bi's in Bi₂Se₃ by over half.", "We haven't compared a gradient at Tl1, Tl2 and Hg with measurement, so the known error doesn't cover it.", "The remaining notes are on the crystal's structure and ground state.", "Without spin–orbit coupling, the gap in r²SCAN+rVV10 of a halide of Tl or Pb is typically about 10% too narrow."], "values": {"sites": {"Li": {"Vzz_1e21_V_per_m2": 0.068, "asymmetry": 0.43, "isotope": "7Li", "quadrupole_coupling_size_MHz": 0.065, "highest_NQR_line_MHz": 0.034}, "Tl1": {"Vzz_1e21_V_per_m2": 6.59, "asymmetry": 0.23}, "Tl2": {"Vzz_1e21_V_per_m2": 8.78, "asymmetry": 0.77}, "Hg": {"Vzz_1e21_V_per_m2": -12.5, "asymmetry": 0.57, "Vzz_axis": "along b (towards a neighbouring Br)", "isotope": "201Hg", "quadrupole_coupling_size_MHz": 117, "highest_NQR_line_MHz": 61.8}, "Br1": {"Vzz_1e21_V_per_m2": -4.25, "asymmetry": 0.47, "isotope": "79Br", "quadrupole_coupling_size_MHz": 31.7, "highest_NQR_line_MHz": 16.4}, "Br2": {"Vzz_1e21_V_per_m2": 22.8, "asymmetry": 0.18, "isotope": "79Br", "quadrupole_coupling_size_MHz": 170, "highest_NQR_line_MHz": 85.6}, "Br3": {"Vzz_1e21_V_per_m2": -11.3, "asymmetry": 0.61, "isotope": "79Br", "quadrupole_coupling_size_MHz": 84.0, "highest_NQR_line_MHz": 44.6}, "Br4": {"Vzz_1e21_V_per_m2": -17.2, "asymmetry": 0.61, "isotope": "79Br", "quadrupole_coupling_size_MHz": 128, "highest_NQR_line_MHz": 67.9}, "Br5": {"Vzz_1e21_V_per_m2": 20.2, "asymmetry": 0.29, "isotope": "79Br", "quadrupole_coupling_size_MHz": 151, "highest_NQR_line_MHz": 76.5}}}, "structure": {"cell": {"a": 4.305, "b": 18.626, "c": 13.347}, "sites": [["Li", "4a", 0, 0.0591, 0], ["Tl", "4a", 0, 0.3716, 0.1266], ["Tl", "4a", 0, 0.39, 0.7488], ["Hg", "4a", 0, 0.2932, 0.4185], ["Br", "4a", 0, 0.0042, 0.6607], ["Br", "4a", 0, 0.1486, 0.4342], ["Br", "4a", 0, 0.1901, 0.0665], ["Br", "4a", 0, 0.2118, 0.7776], ["Br", "4a", 0, 0.4427, 0.4021]], "relaxed_in": "r²SCAN+rVV10", "starting_structure": "a calculated one from the Alexandria database"}, "ground_state": {"method": "r²SCAN+rVV10", "program": "dft", "energy_above_hull_meV_per_atom": 23, "magnetic_order": "none"}, "run_times": {"this_property": ["r²SCAN+rVV10 single point with electric field gradients (18 atoms, 80 k-points): 1.9 min on 4 vCPUs (Intel Xeon)."]}}